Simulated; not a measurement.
{"formula": "Rb2CuVS4", "space_group": "Fddd", "property": "phonon spectrum", "method": {"name": "harmonic phonons by finite displacements in r²SCAN+rVV10", "program": "The DFT code for the forces and phonopy 4.13 for the interpolation, with our own scripts for the force constants and sums", "known_error": "In our tests of r²SCAN on insulators without moments, the highest optical frequency at Γ, without any longitudinal shift, was typically 1.3% from the measured one (91 crystals) and the entropy at 298 K 1.2% (62), with nine in ten within about 6 and 4%, but one soft polar mode was 30% too low."}, "notes": ["The force constants are from frozen waves at 5 distinct wavevectors, on a superlattice that is at least 10 Å across.", "The LO–TO splitting is from Born charges and ε∞ found by perturbation theory with r²SCAN.", "The optical frequencies at Γ are without the shift of the longitudinal modes.", "The sums over the modes are given whether or not the crystal survives to each temperature, and leave out anharmonicity and thermal expansion.", "An instability between the calculated wavevectors could be missed, as could a weak one to a uniform strain.", "The Debye temperature is that of a Debye spectrum with the same mean frequency, and can lie far from the usual one, which rests on the sound waves.", "The dispersion's lines are in the reciprocal axes of the conventional cell, and run from Γ up to the wave that doubles the primitive cell. A point with * is interpolated, which is least sure for the lowest branches, and can make a real mode imaginary. At ζ = 0 the longitudinal modes have their shift for that direction.", "Wavevectors q are in the reciprocal axes of the conventional cell. After ≡ comes the shortest equivalent one.", "The remaining notes are on the crystal's structure and ground state.", "r²SCAN+rVV10 puts Cu's and Ag's filled d levels too high, so such a compound's gap is typically 0.6 to 1.1 eV too narrow, and can close."], "values": {"has_imaginary_modes": false, "highest_frequency_cm-1": 498, "optical_frequencies_at_gamma_cm-1": [25, 35, 55, 59, 64, 65, 66, 77, 78, 84, 87, 89, 92, 93, 95, 98, 99, 115, 118, 120, 124, 184, 185, 185, 185, 186, 193, 204, 207, 246, 247, 249, 249, 286, 287, 296, 298, 414, 416, 468, 470, 475, 475, 478, 488], "highest_longitudinal_frequency_at_gamma_cm-1": 498, "frequencies_at_zone_boundary_cm-1": {"q = (0, 0, 1)": [13, 13, 26, 26, 44, 44, 56, 56, 66, 66, 76, 76, 89, 89, 94, 94, 95, 95, 99, 99, 122, 122, 122, 122, 185, 185, 186, 186, 188, 188, 206, 206, 247, 247, 249, 249, 286, 286, 297, 297, 415, 415, 469, 469, 476, 476, 488, 488], "q = (1, 0, 0) ≡ (0, 1, 1)": [37, 37, 52, 52, 58, 58, 62, 62, 67, 67, 72, 72, 76, 76, 92, 92, 94, 94, 96, 96, 117, 117, 124, 124, 180, 180, 183, 183, 190, 190, 206, 206, 246, 246, 250, 250, 286, 286, 299, 299, 414, 414, 469, 469, 482, 482, 486, 486], "q = (0, 1, 0)": [40, 40, 49, 49, 62, 62, 62, 62, 66, 66, 67, 67, 80, 80, 92, 92, 94, 94, 96, 96, 117, 117, 125, 125, 180, 180, 183, 183, 190, 190, 206, 206, 246, 246, 250, 250, 286, 286, 299, 299, 414, 414, 470, 470, 483, 483, 486, 486], "q = (1/2, 1/2, 1/2)": [50, 51, 54, 55, 62, 63, 65, 67, 69, 70, 74, 74, 82, 83, 88, 93, 97, 97, 101, 104, 117, 120, 160, 160, 169, 170, 171, 172, 196, 196, 198, 201, 250, 250, 251, 252, 268, 269, 311, 312, 414, 415, 474, 476, 476, 480, 486, 496]}, "dispersion_cm-1": {"(ζ, 0, 0)": {"ζ = 0": [0, 0, 0, 25, 35, 55, 59, 64, 65, 65, 77, 78, 84, 87, 89, 92, 95, 98, 99, 101, 115, 118, 120, 124, 184, 185, 185, 185, 186, 193, 207, 208, 246, 247, 249, 249, 286, 287, 296, 298, 414, 416, 470, 475, 475, 478, 488, 498], "ζ = 1/2*": [48, 50, 53, 54, 61, 63, 65, 67, 72, 74, 74, 76, 80, 84, 84, 89, 90, 102, 104, 107, 116, 119, 160, 160, 169, 169, 172, 173, 196, 196, 198, 202, 250, 250, 251, 252, 268, 269, 310, 312, 413, 416, 473, 474, 478, 484, 485, 495], "ζ = 1": [37, 37, 52, 52, 58, 58, 62, 62, 67, 67, 72, 72, 76, 76, 92, 92, 94, 94, 96, 96, 117, 117, 124, 124, 180, 180, 183, 183, 190, 190, 206, 206, 246, 246, 250, 250, 286, 286, 299, 299, 414, 414, 469, 469, 482, 482, 486, 486]}, "(0, ζ, 0)": {"ζ = 0": [0, 0, 0, 25, 35, 55, 59, 65, 65, 67, 77, 78, 84, 87, 89, 92, 93, 98, 99, 108, 115, 118, 120, 131, 185, 185, 185, 185, 186, 193, 204, 207, 246, 247, 249, 250, 286, 287, 296, 298, 414, 416, 468, 475, 475, 478, 488, 488], "ζ = 1/2*": [19, 31, 40, 40, 49, 54, 55, 59, 66, 68, 76, 76, 80, 87, 91, 91, 93, 95, 96, 104, 116, 118, 122, 129, 183, 183, 183, 184, 187, 192, 206, 207, 246, 247, 250, 250, 286, 287, 298, 298, 414, 416, 469, 472, 479, 481, 485, 488], "ζ = 1": [40, 40, 49, 49, 62, 62, 62, 62, 66, 66, 67, 67, 80, 80, 92, 92, 94, 94, 96, 96, 117, 117, 125, 125, 180, 180, 183, 183, 190, 190, 206, 206, 246, 246, 250, 250, 286, 286, 299, 299, 414, 414, 470, 470, 483, 483, 486, 486]}, "(0, 0, ζ)": {"ζ = 0": [0, 0, 0, 25, 35, 55, 59, 64, 65, 65, 77, 78, 87, 89, 92, 93, 95, 95, 98, 99, 118, 120, 124, 124, 184, 185, 185, 185, 186, 193, 204, 207, 247, 247, 249, 249, 286, 287, 296, 298, 414, 416, 468, 470, 475, 478, 488, 488], "ζ = 1/2*": [8, 9, 23, 25, 32, 54, 58, 60, 65, 66, 75, 77, 88, 90, 91, 93, 95, 96, 98, 99, 119, 121, 123, 123, 185, 185, 186, 186, 186, 191, 205, 207, 247, 247, 249, 249, 286, 287, 296, 298, 414, 416, 468, 470, 475, 477, 488, 488], "ζ = 1": [13, 13, 26, 26, 44, 44, 56, 56, 66, 66, 76, 76, 89, 89, 94, 94, 95, 95, 99, 99, 122, 122, 122, 122, 185, 185, 186, 186, 188, 188, 206, 206, 247, 247, 249, 249, 286, 286, 297, 297, 415, 415, 469, 469, 476, 476, 488, 488]}}, "density_of_states": {"bin_width_cm-1": 25, "percent_of_modes": [0, 6, 16, 15, 11, 1, 2, 12, 3, 5, 5, 3, 3, 0, 0, 0, 4, 0, 4, 9]}, "mean_frequency_cm-1": 194, "mean_frequency_by_element_cm-1": {"Rb": 74, "Cu": 142, "V": 319, "S": 237}, "debye_temperature_of_the_mean_frequency_K": 373, "widest_gap_cm-1": 101, "branch_groups": [{"branches": 24, "range_cm-1": [0, 160], "kinetic_energy_percent": {"Rb": 50, "S": 29, "Cu": 15}}, {"branches": 8, "range_cm-1": [169, 208], "kinetic_energy_percent": {"S": 69, "Cu": 15, "V": 14}}, {"branches": 4, "range_cm-1": [246, 252], "kinetic_energy_percent": {"S": 80, "Cu": 19}}, {"branches": 2, "range_cm-1": [268, 287], "kinetic_energy_percent": {"S": 89, "Cu": 10}}, {"branches": 2, "range_cm-1": [296, 312], "kinetic_energy_percent": {"S": 89}}, {"branches": 2, "range_cm-1": [413, 416], "kinetic_energy_percent": {"S": 99}}, {"branches": 6, "range_cm-1": [468, 498], "kinetic_energy_percent": {"V": 52, "S": 48}}], "zero_point_energy_meV_per_atom": 36.2, "vibrational_free_energy_meV_per_atom": {"50 K": 35, "100 K": 30, "200 K": 9, "298 K": -22, "600 K": -159, "1000 K": -399}, "vibrational_entropy_J_per_K_mol_atoms": {"50 K": 5.4, "100 K": 13.6, "200 K": 26.0, "298 K": 34.7, "600 K": 51.2, "1000 K": 63.7}, "isochoric_heat_capacity_J_per_K_mol_atoms": {"50 K": 8.7, "100 K": 15.0, "200 K": 20.5, "298 K": 22.6, "600 K": 24.3, "1000 K": 24.7}, "isochoric_specific_heat_at_298_K_J_per_g_K": 0.437, "mean_on_site_force_constant_N_per_m": {"Rb": 30, "Cu": 98, "V": 397, "S": 138}, "rms_displacement_along_one_axis_at_298_K_Å": {"Rb": 0.15, "Cu": 0.132, "V": 0.107, "S": 0.132}, "rms_displacement_along_one_axis_at_0_K_Å": {"Rb": 0.055, "Cu": 0.052, "V": 0.044, "S": 0.058}, "rms_displacement_by_axis_at_298_K_Å": {"Rb": {"a": 0.152, "b": 0.149, "c": 0.147}, "Cu": {"a": 0.097, "b": 0.14, "c": 0.153}, "V": {"a": 0.088, "b": 0.113, "c": 0.118}, "S": {"a": 0.112, "b": 0.14, "c": 0.141}}}, "structure": {"origin_choice": 2, "cell": {"a": 5.405, "b": 13.221, "c": 23.186}, "sites": [["Rb", "16g", 0.125, 0.125, 0.4462], ["Cu", "8a", 0.125, 0.125, 0.125], ["V", "8b", 0.125, 0.125, 0.625], ["S", "32h", 0.1073, 0.2801, 0.9286]], "relaxed_in": "r²SCAN+rVV10", "starting_structure": "a measured one from the Crystallography Open Database"}, "ground_state": {"method": "r²SCAN+rVV10", "program": "dft", "energy_above_hull_meV_per_atom": 0, "magnetic_order": "none"}, "notes_on_the_results": {"notes": ["The zone's boundary is listed only where a wave doubles the cell. The softest mode there has 40% of its kinetic energy on Rb, 32% on S, 16% on Cu and 13% on V."]}, "run_times": {"this_property": ["r²SCAN+rVV10 single point, 60 runs: from 13 s (16 atoms, 96 k-points) to 47 s (32 atoms, 48 k-points) on 16 vCPUs (AMD EPYC), summing to 33 min.", "r²SCAN DFPT permittivity and Born charges with their ground state (16 atoms, 40 k-points, further k-points of its own for the field's response): 20 s on 16 vCPUs (AMD EPYC).", "phonopy, phonon spectrum and thermal properties from given force constants (16 atoms): 5 s on 4 vCPUs (AMD EPYC).", "phonopy, phonon density of states from given force constants (16 atoms): 3 s on 4 vCPUs (AMD EPYC).", "phonopy, phonon dispersion from given force constants (16 atoms): 2 s on 4 vCPUs (AMD EPYC).", "Together these used 8.9 vCPU-hours."]}}